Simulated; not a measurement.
{"formula": "RbCl", "space_group": "Fm-3m", "property": "an insulator's gap by self-consistent GW, with excitons in the screening", "method": {"name": "QSGW with the vertex, starting from the crystal as relaxed in r²SCAN+rVV10", "program": "VASP 6.6.1; our DFT code", "as_run": ["QSGW with the vertex, by VASP on top of our DFT code's G₀W₀, on the structure that r²SCAN+rVV10 relaxed in our DFT code, without spin–orbit coupling or phonons. Starting from HSE06, the levels and orbitals are iterated in both G and the screening, first plainly and then with the attraction between electrons and holes in the screening."], "by_quantity": ["band gap, least direct gap: QSGW with the vertex"], "in_general": "Quasiparticle self-consistent GW, with a vertex that adds the attraction between electrons and holes to its screening, and so removes most of plain QSGW's excess. A like method missed measured gaps by 0.3 eV on average over 101 crystals (Großmann and colleagues, 2025). Spin–orbit coupling and phonons, which both narrow gaps, are left out. Our DFT code calculates the first step and VASP the further cycles. Our own scripts extrapolate the first step in plane waves and k-points, add the cycles' change, corrected for their coarse mesh, and interpolate onto denser bands.", "caveats": ["The vertex's step is from 16 k-points, with 8 filled bands and 78 empty ones. The numerical error is about ±0.19 eV, its largest part from the vertex's bands and cycles."]}, "notes": ["QSGW with the vertex, by VASP on top of our DFT code's G₀W₀, on the structure that r²SCAN+rVV10 relaxed in our DFT code, without spin–orbit coupling or phonons. Starting from HSE06, the levels and orbitals are iterated in both G and the screening, first plainly and then with the attraction between electrons and holes in the screening.", "The attraction between electrons and holes makes the electrons screen more strongly, and that is what narrows the gap."], "caution": "Some of these results are doubtful; see the notes after them.", "structure": {"cell": {"a": 6.547}, "sites": [["Rb", "4a", 0, 0, 0], ["Cl", "4b", 0.5, 0.5, 0.5]], "relaxed_in": "r²SCAN+rVV10", "starting_structure": "a measured one from the Crystallography Open Database"}, "values": {"band_gap_by_QSGW_with_the_vertex_in_eV": 8.65, "least_direct_gap_by_QSGW_with_the_vertex_in_eV": 8.65}, "notes_on_the_results": {"notes": ["Band gap by QSGW with the vertex: 8.65 eV, direct, at Γ. Other k-points, in another valley or along a flat band, lie so near an edge in energy that whether the gap is direct is too close to tell.", "Between the two edge states HSE06 gives a gap of 6.35 eV, one step of GW from it gives 8.57, QSGW gives 9.60 and QSGW with the vertex gives 8.65."], "on_the_method": {"uncertainty_of_the_calculation": {"band gap": "0.19 eV"}}}, "run_times": {"this_calculation": ["Our DFT code, G₀W₀@HSE06 quasiparticle energies with their ground state, 2 runs (2 atoms, 167 bands, 100 eV screening cutoff): 15 s (3×3×3 k-mesh) and 30 s (4×4×4 k-mesh) on 4 vCPUs (Intel Xeon).", "Our DFT code, G₀W₀@r²SCAN quasiparticle energies with their ground state, 4 runs (2 atoms, 2×2×2 k-mesh): from 5 s (167 bands, 100 eV screening cutoff) to 4.6 min (1,283 bands, 400 eV screening cutoff) on 4 vCPUs (Intel Xeon), summing to 5.2 min.", "Our DFT code, r²SCAN+rVV10 single point with band energies (2 atoms, 5×5×5 k-mesh, bands at 7 k-points): 2 s on 4 vCPUs (AMD EPYC)."]}}